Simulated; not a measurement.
{"formula": "Sc2Nb4Si3C3", "space_group": "C2/c", "property": "relaxed structure and formation energy", "method": {"name": "r²SCAN", "program": "dft", "known_error": "On alloys and other crystals with few anions or none in our tests, it missed measured formation enthalpies by 0.05 eV per atom and volumes by 1.5% on average. Its competing phases and elements may have used any of our builds. Put on one zero, their energies agreed within 0.13 meV per atom in nine of ten, but about one magnetic run in fifty ended in another state."}, "notes": ["The hull is built from a list of measured and predicted phases of these elements, in the same method. Most of those were relaxed by a learned potential and then loosely by DFT, which in a few left the potential's cell as it was.", "In our tests the cohesive energies of 22 transition metals missed by 0.4 eV per atom on average, and a compound carries its elements' errors in proportion.", "The states at the Fermi level are averaged over about 0.1 eV.", "A label such as Nb1 counts that element's sites, in the structure's order.", "The formation energy is relative to hcp Sc (ferromagnetic in r²SCAN, unlike the real metal; the moments lower that metal by about 40 meV per Sc atom), bcc Nb, diamond Si and graphite.", "Our list of phases has no other structure of this formula, so none was compared."], "values": {"formation_energy_eV_per_atom": -0.666, "energy_above_hull_meV_per_atom": 111, "cohesive_energy_eV_per_atom": 6.55, "band_gap_eV": 0.0, "states_at_fermi_level_per_eV_per_atom": 0.35, "unenhanced_sommerfeld_coefficient_mJ_per_K2_per_mol_of_atoms": 0.83, "density_g_per_cm3": 5.58, "volume_Å3_per_atom": 14.44, "magnetic_order": "none", "dimensions_of_bonding": 3, "is_polar": false, "nearest_neighbours_Å": {"Nb–C": 2.16, "Sc–C": 2.3, "Nb–Si": 2.71}, "neighbours": {"Sc": "3 C (2 at 2.30 and 1 at 2.32 Å), 3 Si (1 at 2.86, 1 at 2.89 and 1 at 2.90 Å), 8 Nb (2 at 3.13, 2 at 3.14 and 4 at 3.21 Å) and 1 Sc at 3.28 Å", "Nb1 and Nb2": "3 C at 2.16 to 2.19 Å, 3 Si at 2.71 to 2.74 Å, 5 Nb at 3.01 to 3.21 Å and 4 Sc at 3.13 to 3.21 Å", "Si1 and Si2": "4 Nb at 2.71 to 2.74 Å, 2 Sc at 2.86 to 2.90 Å and 4 Si at 2.93 to 2.97 Å", "C1 and C2": "4 Nb at 2.16 to 2.19 Å and 2 Sc at 2.30 to 2.32 Å [CNb₄Sc₂ octahedron, angles 87 to 95°]"}, "lowest_mixture_of_other_formulas": [{"formula": "Sc2Nb3Si4", "space_group": "P2_1/c", "share_of_atoms": 0.5, "formation_energy_eV_per_atom": -0.87, "structure_is_from": "Alexandria"}, {"formula": "ScNb3C4", "space_group": "Cmmm", "share_of_atoms": 0.444, "formation_energy_eV_per_atom": -0.731, "structure_is_from": "Alexandria"}, {"formula": "SiC", "space_group": "P6_3mc", "share_of_atoms": 0.056, "formation_energy_eV_per_atom": -0.3, "structure_is_from": "our own calculations"}], "energy_above_that_mixture_meV_per_atom": 111}, "structure": {"cell": {"a": 9.52, "b": 5.503, "c": 13.624, "beta": 103.82}, "sites": [["Sc", "8f", 0.0451, 0.0807, 0.8957], ["Nb", "8f", 0.1135, 0.4104, 0.0891], ["Nb", "8f", 0.2224, 0.4194, 0.4108], ["Si", "4e", 0, 0.5293, 0.25], ["Si", "8f", 0.1964, 0.1095, 0.2513], ["C", "4c", 0.25, 0.25, 0], ["C", "8f", 0.0847, 0.2537, 0.5001]], "relaxed_in": "r²SCAN", "before_relaxation": {"source": "a calculated one from the Open Quantum Materials Database", "space_group": "C2/c", "cell": {"a": 9.536, "b": 5.512, "c": 13.68, "beta": 103.67}, "sites": [["Sc", "8f", 0.0463, 0.0815, 0.8966], ["Nb", "8f", 0.1134, 0.4112, 0.0898], ["Nb", "8f", 0.2223, 0.4188, 0.4102], ["Si", "4e", 0, 0.5324, 0.25], ["Si", "8f", 0.19, 0.1049, 0.2511], ["C", "4c", 0.25, 0.25, 0], ["C", "8f", 0.0844, 0.2527, 0.5001]]}}, "notes_on_the_results": {"notes": ["DFT reaches this structure both by itself and after a learned potential has taken the relaxation's first steps. No distortion of lower symmetry was looked for, except any that an order of spins or orbitals brings, so the crystal may be unstable against one.", "Through its 3 C, Sc shares edges with 1 Sc and 2 Nb, and corners with 1 Sc (Sc–C–Sc 180°) and 8 Nb. Through its 3 C, each Nb shares edges with 1 Sc and 2 Nb, and corners with 4 Sc and 5 Nb (Nb–C–Nb 92 to 180°). That count leaves out Si.", "No lower state came from starting with parallel or opposed spins."]}, "run_times": {"relaxation_and_ground_state": ["The learned potential PET-MAD, first guess at the structure, which DFT may not use (24 atoms): 15 s on 4 vCPUs (Intel Xeon).", "r²SCAN single point, 2 runs (24 atoms, 30 k-points, spin-polarised): 32 to 34 s each on 4 vCPUs (Intel Xeon).", "r²SCAN single point, 13 runs: from 7 s to 32 s (both of those: 24 atoms, 90 k-points, spin-polarised, light settings) on 16 vCPUs, summing to 3.7 min.", "r²SCAN relaxation, 2 runs (24 atoms): 10 s (50 k-points, 5 steps) and 14 s (120 k-points, 7 steps) on 16 vCPUs (AMD EPYC).", "r²SCAN single point with band energies (24 atoms, 144 k-points, bands at 215 k-points): 85 s on 16 vCPUs (Intel Xeon).", "Together these used 93 vCPU-minutes."]}}